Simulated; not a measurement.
{"title": "The residual resistivity of Mo (bcc) with Cl on sites of Mo, 12.0 for each 100 of all its sites", "composition, at.%": {"Mo": 88.0, "Cl": 12.0}, "the perfect crystal": "Mo (bcc), Im-3m (229)", "series": ["The residual resistivity of Mo (bcc) with Cl on sites of Mo", "The residual resistivity of Mo (bcc) with defects, about 12 for each 100 of all the crystal's sites", "The residual resistivity of metals with Cl on sites of the host, about 12 for each 100 of all the crystal's sites"], "method": "The Kubo–Greenwood formula, summed by our own script on the levels and velocities of plane-wave PAW DFT in VASP 6.6.1, in r²SCAN, PBEsol and LDA, all on structures that PBEsol relaxed at 400 eV on 2×2×2 k-points. Each method has one self-consistent run on each cell, on 8 other inequivalent k-points, at 400 eV, with a Gaussian smearing of 0.1 eV and the PBE PAW datasets Cl and Mo. The runs have no spin, and no moments were tried. A periodic cell conducts perfectly by itself, so each one's conductivity, as a mean over directions, was summed with an added scattering rate η of 0.1 to 0.5 eV (a Lorentzian's half width), and fitted to 1/(ρ + aη) + cη. The result is the cells' mean ρ, and the extrapolation is our own. The atoms are at rest, so it leaves out phonons, as well as grain boundaries, surfaces, spin–orbit coupling and localisation beyond the cell.", "structures found by": "Three supercells of different shapes each had 200 Mo sites. In each, 24 random Mo atoms were replaced by Cl. Each cell was shaken and relaxed on the learned potential PET-MAD, and PBEsol then relaxed its atoms and its cell. The disorder is frozen in, and wasn't annealed. We didn't calculate whether the crystal would hold so much, or would hold it in this form, so a real film may instead have other defects, clusters or a second phase.", "our tests": "We compared about 680 of our results with about 3 defects for each 100 sites, in PBEsol, with the dilute limit by another method and program, which they needn't match exactly. In hosts with ample carriers, about 530 defects with no spin gave a median of 0.99 times that limit, with four fifths between 0.78 and 1.22 times, and all between 0.3 and 2.5. Another 70 weak scatterers, whose limit is under 5 µΩ·cm, gave 0.8 to 2.3 times, and 34 that were run with spin 0.2 to 1.9. In semimetals and other hosts with few carriers, 46 gave 0.1 to 3.3 times. That leaves out the cases that we call unresolved and ten whose guests lay in another place, and no larger amount was compared. The functionals share these errors, so their spread is no bound on them.", "lab check": "This method narrowly passed its lab check on crystals. r²SCAN (or PBEsol, for three with moments) was off by a factor of 1.32 on average, where our limit for passing is 1.35, against the measured residual resistivities of 21 crystals with 2 to 26% of vacancies or solutes. It gave 0.6 to 1.3 times the measured value, but 3.5 times for one nitride whose perfect crystal is unstable. It put in the right order all ten pairs that differ only in amount, and whose measured values differ by over 20%. None had interstitials or exchanged atoms, and none was of NiAl, TiN, Ru, Mo, Rh or Ir.", "doubts": ["Some of these results are doubtful; see the notes after them."], "results": {"r²SCAN": {"the residual resistivity, in µΩ·cm": 92.7, "the same from each cell alone, µΩ·cm": [95.1, 89.3, 93.8], "the same from η of 0.2 to 0.6 eV, µΩ·cm": 92.7, "the same for the perfect crystal, which should give zero, µΩ·cm": 0.1, "states at the Fermi level, per eV and atom": 0.61, "the perfect crystal's states there": 0.52}, "PBEsol": {"the residual resistivity, in µΩ·cm": 88.1, "the same from each cell alone, µΩ·cm": [91.0, 85.8, 87.6], "the same from η of 0.2 to 0.6 eV, µΩ·cm": 88.3, "the same for the perfect crystal, which should give zero, µΩ·cm": 0.1, "states at the Fermi level, per eV and atom": 0.66, "the perfect crystal's states there": 0.57}, "LDA": {"the residual resistivity, in µΩ·cm": 86.7, "the same from each cell alone, µΩ·cm": [89.7, 84.3, 86.3], "the same from η of 0.2 to 0.6 eV, µΩ·cm": 86.9, "the same for the perfect crystal, which should give zero, µΩ·cm": 0.1, "states at the Fermi level, per eV and atom": 0.66, "the perfect crystal's states there": 0.57}}, "the methods' range, as % of their mean": 7, "the resistivity over the number of defects for each 100 of all the sites, µΩ·cm": {"r²SCAN": 7.7, "PBEsol": 7.3, "LDA": 7.2}, "each element's rough share of the states at the Fermi level within the atoms' spheres, in r²SCAN, %": {"Mo": 97, "Cl": 3}, "the relaxed cells, in PBEsol": {"density, g/cm³": 9.6, "the perfect crystal's density, g/cm³": 10.5, "swelling over the perfect crystal with as many sites, % by volume (unsure by 0.5 points or more)": 0.8, "the largest principal strain of any cell against the perfect crystal, at equal volumes, % (unsure by up to 2 points)": 0.5, "rms move of the atoms from their sites, Å": 0.24, "shortest and typical distance from an atom of the first element to the nearest of the second, Å": {"Cl–Cl": [2.63, 2.87], "Cl–Mo": [2.31, 2.39], "Mo–Mo": [2.48, 2.64]}}, "the first cell": {"vectors, Å": [[-3.117, -6.213, -12.462], [3.117, -12.528, 6.282], [-14.071, -1.583, 4.7]], "atoms, Å": [["Cl", -2.02, -14.04, -7.7], ["Cl", -12.51, -12.52, -5.88], ["Cl", -12.63, -18.56, -0.36], ["Cl", -9.59, -15.34, -3.37], ["Cl", -14.16, -14.19, -1.02], ["Cl", -9.42, -9.82, -6.2], ["Cl", -15.48, -9.44, -3.7], ["Cl", 0.12, -12.55, -2.69], ["Cl", -5.89, -15.65, 3.17], ["Cl", -0.51, -12.48, 0.14], ["Cl", -14.87, -7.95, -1.5], ["Cl", -12.57, -8.68, 0.0], ["Cl", -3.2, -6.25, -2.59], ["Cl", -3.37, -12.28, 3.39], ["Cl", -11.9, -9.3, 2.96], ["Cl", -11.42, -11.21, 4.87], ["Cl", -3.09, -6.2, 0.39], ["Cl", -6.29, -13.14, 6.26], ["Cl", -9.08, -6.28, 3.66], ["Cl", -6.31, -6.24, 2.6], ["Cl", -1.06, -1.45, -1.52], ["Cl", -9.3, -12.43, 9.13], ["Cl", -6.28, -10.15, 6.41], ["Cl", -1.82, -7.87, 4.76], ["Mo", -9.28, -18.71, -2.95], ["Mo", -7.7, -17.2, -4.58], ["Mo", -6.18, -15.57, -6.2], ["Mo", -6.22, -18.77, -3.03], ["Mo", -4.64, -17.21, -4.6], ["Mo", -3.12, -15.64, -6.1], ["Mo", -1.61, -17.23, -4.58], ["Mo", -14.05, -14.0, -4.76], ["Mo", -14.17, -17.24, -1.51], ["Mo", -12.69, -15.52, -3.01], ["Mo", -11.09, -14.06, -4.64], ["Mo", -9.3, -12.67, -6.23], ["Mo", -7.78, -10.92, -7.77], ["Mo", -6.24, -9.4, -9.3], ["Mo", -4.68, -7.8, -10.84], ["Mo", -10.99, -17.17, -1.46], ["Mo", -7.79, -14.11, -4.62], ["Mo", -6.24, -12.52, -6.21], ["Mo", -4.62, -10.86, -7.74], ["Mo", -3.07, -9.38, -9.28], ["Mo", -7.79, -17.19, -1.49], ["Mo", -6.23, -15.66, -3.06], ["Mo", -4.66, -14.06, -4.56], ["Mo", -3.19, -12.5, -6.18], ["Mo", -1.5, -10.93, -7.71], ["Mo", -4.66, -17.2, -1.47], ["Mo", -3.12, -15.66, -3.01], ["Mo", -1.56, -14.11, -4.53], ["Mo", 0.06, -15.75, -3.12], ["Mo", -15.57, -9.41, -6.29], ["Mo", -14.04, -7.76, -7.81], ["Mo", -14.0, -11.01, -4.7], ["Mo", -12.52, -9.24, -6.28], ["Mo", -10.91, -7.77, -7.79], ["Mo", -12.5, -12.47, -2.95], ["Mo", -10.99, -10.96, -4.65], ["Mo", -7.78, -7.79, -7.76], ["Mo", -6.25, -6.26, -9.28], ["Mo", -12.45, -15.54, 0.08], ["Mo", -10.85, -14.12, -1.6], ["Mo", -9.36, -12.41, -3.09], ["Mo", -7.82, -10.93, -4.67], ["Mo", -6.21, -9.35, -6.17], ["Mo", -4.68, -7.81, -7.75], ["Mo", -3.14, -6.26, -9.3], ["Mo", -10.93, -17.21, 1.61], ["Mo", -9.35, -15.67, 0.04], ["Mo", -7.8, -14.08, -1.53], ["Mo", -6.27, -12.52, -3.1], ["Mo", -4.7, -10.94, -4.64], ["Mo", -3.12, -9.4, -6.18], ["Mo", -7.8, -17.22, 1.62], ["Mo", -6.25, -15.62, 0.01], ["Mo", -4.66, -14.08, -1.5], ["Mo", -3.17, -12.48, -3.06], ["Mo", -1.57, -10.89, -4.67], ["Mo", -3.08, -15.66, 0.1], ["Mo", -1.52, -14.14, -1.56], ["Mo", 0.03, -15.69, 0.04], ["Mo", -14.01, -7.74, -4.69], ["Mo", -12.44, -6.21, -6.2], ["Mo", -14.06, -10.93, -1.57], ["Mo", -12.41, -9.37, -3.17], ["Mo", -10.91, -7.83, -4.67], ["Mo", -9.37, -6.21, -6.2], ["Mo", -12.46, -12.44, -0.01], ["Mo", -10.91, -10.95, -1.52], ["Mo", -9.35, -9.34, -3.06], ["Mo", -7.8, -7.83, -4.63], ["Mo", -6.26, -6.25, -6.19], ["Mo", -4.65, -4.69, -7.77], ["Mo", -12.5, -15.72, 3.14], ["Mo", -10.89, -14.08, 1.54], ["Mo", -9.35, -12.54, 0.01], ["Mo", -7.78, -10.94, -1.54], ["Mo", -6.23, -9.37, -3.06], ["Mo", -4.68, -7.81, -4.62], ["Mo", -3.25, -6.27, -6.19], ["Mo", -9.39, -15.66, 3.13], ["Mo", -7.84, -14.07, 1.59], ["Mo", -6.25, -12.52, 0.02], ["Mo", -4.69, -10.96, -1.5], ["Mo", -3.14, -9.42, -3.07], ["Mo", -1.63, -7.89, -4.53], ["Mo", -4.72, -14.09, 1.6], ["Mo", -3.2, -12.55, 0.03], ["Mo", -1.52, -10.91, -1.58], ["Mo", -0.04, -9.36, -3.08], ["Mo", -1.49, -14.09, 1.62], ["Mo", 1.53, -14.08, 1.57], ["Mo", -15.55, -6.2, -3.08], ["Mo", -12.46, -6.24, -3.12], ["Mo", -10.91, -7.81, -1.56], ["Mo", -9.37, -6.3, -3.11], ["Mo", -7.81, -4.66, -4.65], ["Mo", -12.52, -12.54, 3.13], ["Mo", -10.92, -11.02, 1.51], ["Mo", -9.32, -9.41, -0.01], ["Mo", -7.81, -7.8, -1.52], ["Mo", -6.31, -6.25, -3.14], ["Mo", -4.64, -4.69, -4.65], ["Mo", -10.98, -14.18, 4.66], ["Mo", -9.39, -12.54, 3.12], ["Mo", -7.81, -10.95, 1.55], ["Mo", -6.24, -9.37, 0.07], ["Mo", -4.69, -7.86, -1.52], ["Mo", -1.46, -4.65, -4.63], ["Mo", -9.37, -15.59, 6.29], ["Mo", -7.87, -14.05, 4.72], ["Mo", -6.37, -12.45, 3.08], ["Mo", -4.63, -10.96, 1.64], ["Mo", -3.14, -9.45, 0.03], ["Mo", -1.5, -7.82, -1.53], ["Mo", -4.62, -14.03, 4.64], ["Mo", -1.51, -10.89, 1.62], ["Mo", -0.04, -9.32, 0.02], ["Mo", -1.54, -14.09, 4.74], ["Mo", 0.05, -12.59, 3.25], ["Mo", 1.5, -10.97, 1.72], ["Mo", -14.03, -4.66, -1.53], ["Mo", -14.01, -7.77, 1.68], ["Mo", -12.48, -6.1, -0.01], ["Mo", -10.93, -4.66, -1.57], ["Mo", -10.93, -7.72, 1.47], ["Mo", -9.36, -6.19, 0.0], ["Mo", -7.83, -4.64, -1.58], ["Mo", -6.11, -3.14, -3.09], ["Mo", -9.32, -9.45, 3.1], ["Mo", -7.86, -7.86, 1.6], ["Mo", -6.31, -6.24, -0.1], ["Mo", -4.69, -4.67, -1.53], ["Mo", -3.08, -3.11, -3.14], ["Mo", -10.95, -14.04, 7.84], ["Mo", -9.59, -12.44, 6.09], ["Mo", -7.87, -10.95, 4.68], ["Mo", -6.26, -9.4, 3.17], ["Mo", -4.65, -7.76, 1.64], ["Mo", -1.58, -4.7, -1.54], ["Mo", -7.94, -13.94, 7.85], ["Mo", -4.68, -10.93, 4.74], ["Mo", -3.14, -9.25, 3.19], ["Mo", -1.56, -7.76, 1.5], ["Mo", 0.07, -6.26, -0.05], ["Mo", -3.06, -12.51, 6.38], ["Mo", -1.59, -11.07, 4.65], ["Mo", -0.04, -9.4, 3.19], ["Mo", -0.02, -12.57, 6.34], ["Mo", 1.47, -10.97, 4.78], ["Mo", -14.09, -4.66, 1.58], ["Mo", -12.53, -6.17, 3.13], ["Mo", -10.94, -4.65, 1.54], ["Mo", -9.39, -3.15, 0.06], ["Mo", -12.51, -9.39, 6.25], ["Mo", -10.97, -7.78, 4.63], ["Mo", -7.81, -4.63, 1.57], ["Mo", -6.27, -3.11, 0.03], ["Mo", -11.02, -10.92, 7.98], ["Mo", -9.49, -9.46, 6.21], ["Mo", -7.8, -7.94, 4.74], ["Mo", -4.61, -4.71, 1.59], ["Mo", -3.13, -3.08, 0.0], ["Mo", -8.02, -10.9, 7.91], ["Mo", -4.81, -7.88, 4.74], ["Mo", -3.04, -6.3, 3.36], ["Mo", -1.57, -4.73, 1.56], ["Mo", -0.04, -3.13, 0.02], ["Mo", 0.02, -6.26, 3.1], ["Mo", -12.39, -3.18, 3.16], ["Mo", -12.6, -6.3, 6.23], ["Mo", -10.92, -4.7, 4.66], ["Mo", -9.39, -3.04, 3.11], ["Mo", -7.8, -1.53, 1.56], ["Mo", -10.91, -10.79, -7.75], ["Mo", -6.25, -3.07, 3.14], ["Mo", -4.66, -1.61, 1.58], ["Mo", -3.13, -6.22, -12.43]]}, "notes_on_the_results": {"doubts": ["In the relaxation up to 17 of a cell's atoms on sites moved by over 0.6 Å, so many of its defects may have changed their form, and the name says only how they began."]}, "run_times": ["relaxations with the learned potential PET-MAD, and not DFT, 4 runs (200 atoms): 41 to 128 s each on 4 vCPUs (AMD EPYC, Intel Xeon).", "PBEsol relaxation, in VASP, 8 runs (200 atoms): 509 to 7,668 s each on 32 vCPUs (AMD EPYC).", "r²SCAN single point with optical matrix elements, in VASP, 6 runs (200 atoms): 2,181 to 4,927 s each on 32 vCPUs (AMD EPYC, Intel Xeon).", "PBEsol single point with optical matrix elements, in VASP, 6 runs (200 atoms): 1,168 to 2,999 s each on 32 vCPUs (AMD EPYC).", "LDA single point with optical matrix elements, in VASP, 6 runs (200 atoms): 1,130 to 3,492 s each on 32 vCPUs (AMD EPYC, Intel Xeon)."]}